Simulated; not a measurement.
{"formula": "NdB3O6", "space_group": "C2/c", "property": "point defect", "of": {"defect": "Mg on Nd's site"}, "method": {"name": "r²SCAN supercell at one k-point, searched from several starting structures in PBEsol, corrected for its size, and set against HSE06's band edges", "program": "VASP 6.6.1, with our DFT code for the band edges and the permittivity, and pydefect 0.10.1 for the correction", "known_error": "Twenty-four acceptors' levels were 0.26 eV from measured ones on average, and mostly too deep, and localised holes were up to 0.8 eV too deep; formation energies were 0.5 eV off for Schottky and Frenkel pairs, nearly all in halides, and a like calculation of neutral oxygen vacancies was 0.8 eV off."}, "notes": ["Charges from +1 to −1 were calculated, in a supercell of 80 atoms whose images lie 9.8 Å apart. There, at one mean-value k-point, away from Γ, VASP relaxed nine defect structures with PBEsol, and then, with r²SCAN, the best at each charge that the defect held. A relaxation stops, often at its first step in the second functional, once it is predicted to gain under 4 meV more in the first or 8 meV in the second, and that gain is counted. One that runs out of steps may have up to 50 meV left. The size correction (after Kumagai and Oba) uses a static permittivity of 7.7 to 8.6 by axis.", "Aligned by the mean electrostatic potential, HSE06's valence-band top lies 0.86 eV below r²SCAN's, and its conduction-band bottom 0.28 eV above r²SCAN's, whose gap is 6.24 eV with the supercell's settings. The 4f electrons of Nd are held in the core, so any band edge, level or trapping that they would bring is left out. Unless it is said below, a deep level stays put while those edges move, so its depth changes by that edge's shift.", "The remaining notes are on the crystal's structure and ground state.", "A real form can lie above another if it is made at high pressure or temperature. DFT can also misrank two forms, as r²SCAN puts rutile above anatase, and hcp Co above bcc.", "Nd is calculated as trivalent, with its 4f electrons held in the core, so their moment and levels are left out. Its PAW file is pslibrary's, regenerated with an added f projector that was set by agreement with VASP.", "The gap in r²SCAN is usually too narrow, but the 4f levels that are left out, above all Pr's and Tb's, can really lie inside a wide gap, and make the real one narrower still."], "caution": "Some of these results are doubtful; see the notes after them.", "values": {"host_band_gap_eV": 7.38, "stable_charges": [0, -1], "further_charges_may_be_stable": true, "transition_levels": [{"charges": "0/-1", "above_valence_band_eV": 1.71, "below_conduction_band_eV": 5.67, "kind": "hole localised at the defect"}], "formation_energy_with_fermi_level_at_valence_band_top_eV": {"0": 2.93, "-1": 4.64}, "formation_energy_with_fermi_level_in_mid_gap_eV": 0.95, "growth_for_these_energies": {"favours_the_defect": "most", "chemical_potentials_from_elements_at_0_K_eV": {"Mg": -5.92, "Nd": -8.86}, "in_equilibrium_with": ["O₂ gas at 1000 K and 1 bar", "solid B₂O₃ from the Materials Project", "solid NdMgB₅O₁₀ from the Materials Project"]}, "unpaired_electrons_outside_4f_shells": {"0": 1, "-1": 0}, "capture_of_a_carrier": {"charge_before": 0, "captures": "electron", "zero_phonon_line_eV": 5.67, "relaxation_energy_eV": 1.32, "mean_phonon_energy_meV": 98, "huang_rhys_factor": null, "classical_barrier_to_nonradiative_capture_eV": 3.59, "emission_peak_if_radiative_eV": 4.35, "emission_width_at_300_K_eV": 0.87}}, "structure": {"cell": {"a": 9.8, "b": 8.102, "c": 6.37, "beta": 126.56}, "sites": [["Nd", "4e", 0, 0.1984, 0.25], ["B", "4e", 0, 0.7791, 0.25], ["B", "8f", 0.2254, 0.433, 0.0839], ["O", "8f", 0.1022, 0.3123, 0.9926], ["O", "8f", 0.1056, 0.1118, 0.712], ["O", "8f", 0.2006, 0.4121, 0.5009]], "relaxed_in": "r²SCAN", "starting_structure": "a measured one from the Crystallography Open Database"}, "ground_state": {"method": "r²SCAN", "program": "our DFT code", "energy_above_hull_meV_per_atom": 11, "magnetic_order_without_4f_moments": "none"}, "notes_on_the_results": {"notes": ["At the level (0/−1) the hole is localised on a single O (one with 1 B and 1 Nd neighbours). Its energy is taken from the orbital that it empties, in the distorted cell with that orbital filled, since r²SCAN would spread it out, and moves with the valence-band top from r²SCAN to HSE06. It isn't known whether the defect can turn positive, since no starting structure put a second hole into the first one's distortion.", "At a charge of −1, it has 6 O at 2.00 to 2.67 Å, where Nd had 10 O at 2.38 to 2.78 Å (of which 4 O are now 2.80 to 3.40 Å away), and lies 0.5 Å off the site. At a charge of 0 the defect has the localised hole. 78% of its orbital is on one O, with 15% in all on two more O nearby. The first O's bond to B, of 1.32 Å, lengthens by 0.03 Å, and its bond to Nd, of 2.36 Å, lengthens by 0.13 Å. The angle between those two bonds opens from 142° to 165°.", "At a charge of 0 the defect can capture an electron from the conduction-band bottom, which frees 5.67 eV. The atoms then move, by 4.5 amu^½ Å in mass-weighted distance, and give 1.32 eV to phonons, so the emission peaks at 4.35 eV. Of that relaxation, 0.41 eV is the correction for the cell's size, mostly for the ions' polarisation beyond it. The motion and its forces are only those within the cell. By the forces that set off that motion, the phonons' mean energy is 98 meV, and so the Huang–Rhys factor is 13. That makes the band 0.85 eV wide at half its height in the cold, and 0.87 eV at 300 K. The two states' parabolas cross 3.6 eV up, which is the classical barrier to capture without light. Any error in HSE06's gap passes into these energies. Stiff modes rule the phonons' mean energy, and far softer ones the atoms' motion, so that Huang–Rhys factor can't be trusted. The electron is taken from its band's edge, though by this method it first traps itself in this crystal, by 1.26 eV, which would lower the zero-phonon line by as much. In our tests in GaN, this method's emission peaks were 0.15 to 0.9 eV too low.", "By this method a hole also traps itself in the perfect crystal, by 0.61 eV, so no more than the rest of its depth binds it to the defect.", "With the Fermi level at the valence-band top, the formation energy is 3.94 eV at a charge of +1. By these runs that charge is never stable, and in a larger cell the defect may not keep it.", "O₂ is taken as no richer than at 1000 K and 1 bar, and all else is at 0 K. With the Fermi level less than 2.74 eV below the conduction-band bottom its energy is below zero, so it would form until it had pushed the Fermi level back.", "Only the nearest neighbours are listed, so longer bonds may be left out. HSE06 often makes so wide a gap too narrow, by a few tenths of an eV or, in the widest, by over 2 eV, so levels may lie further from one edge or both than is given, and one just inside the true gap may be missed. The edges' error also passes into the formation energies of charged states, and of those with a shallow or localised carrier.", "The remaining notes are on the crystal's structure and ground state.", "The crystal lies 11 meV per atom above another structure of this formula, one from the Materials Project in space group Pnma."]}, "run_times": {"this_property": ["Our DFT code, r²SCAN single point (20 atoms, 48 k-points): 6 s on 4 vCPUs (AMD EPYC).", "Our DFT code, HSE06 single point with band energies (20 atoms, 3×3×3 k-mesh, bands at 5 k-points): 58 s on 16 vCPUs (AMD EPYC).", "Our DFT code, r²SCAN single point with band energies (20 atoms, 100 k-points, bands at 4 k-points): 16 s on 4 vCPUs (AMD EPYC).", "Our DFT code, r²SCAN DFPT Γ-point phonons, permittivity and Born charges with their ground state (20 atoms, 48 k-points): 4.6 min on 16 vCPUs (AMD EPYC).", "pydefect, finite-size charge corrections, 16 runs: 2 to 4 s each on 4 vCPUs, summing to 41 s.", "Its runs, timed or not, include those on the perfect crystal, and any on an element, but not those behind its hull of competing phases."]}}